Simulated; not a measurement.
{"formula": "MnRhAsO6", "space_group": "P-31c", "property": "band gap", "method": {"name": "HSE06, without phonons or spin–orbit coupling", "program": "dft", "known_error": "In our tests HSE06 and r²SCAN disagreed on which magnets are half-metals, as on Co₂MnSi and Co₂FeSi, and we have no test of one spin's gap against measurement."}, "notes": ["HSE06 exaggerates a metal's splitting of the spins, and can make a half-metal of one that really has no such gap, or no moments.", "The calculation keeps the crystal's symmetry, so it could miss a gap that needs orbitals or charges to order, or atoms to pair.", "Spin–orbit coupling, which is left out, can open a gap in a partly filled 4d or 5d shell.", "An atomic sphere holds only a third to three quarters of a 4d or 5d ion's spin.", "The remaining notes are on the crystal's structure and ground state.", "r²SCAN+U can choose the wrong magnetic order, or give one to a crystal that really has none."], "caution": "The crystal's structure or ground state is in some doubt; see the notes after the results.", "structure": {"cell": {"a": 4.938, "c": 8.734}, "sites": [["Mn", "2b", 0, 0, 0], ["Rh", "2c", "1/3", "2/3", 0.25], ["As", "2d", "2/3", "1/3", 0.25], ["O", "12i", 0.0186, 0.3624, 0.6328]], "relaxed_in": "r²SCAN+U (U = 1.7 eV on Mn)", "starting_structure": "a calculated one from the Alexandria database"}, "values": {"band_gap_eV": 0.0, "gap_of_one_spin_eV": 4.09, "sizes_of_the_largest_moments_within_atomic_spheres_μB": {"Mn": 3.8, "Rh": 0.52, "O": 0.1}}, "ground_state": {"method": "r²SCAN+U", "program": "dft", "energy_above_hull_meV_per_atom": 93, "band_gap_eV": 0.0, "magnetic_order": "ferrimagnetic", "kind_of_order_is_decided_in_this_method": false}, "notes_on_the_results": {"notes": ["It is a half-metal in HSE06: the minority spin has a gap of 4.09 eV, with the Fermi level about 0.8 eV above the gap's lower edge.", "In r²SCAN+U it is a half-metal too.", "The remaining notes are on the crystal's structure and ground state.", "The crystal comes out as a metal with its U, which suits insulators: a U favours moments, and an order of charges or orbitals that would open a gap can be missed.", "The ground state leaves out spin–orbit coupling, which is strong on Rh, and can change or remove the moments, and with them the order and any gap."]}, "run_times": {"this_property": ["HSE06 single point with band energies, 2 runs (18 atoms, 75 k-points, bands at 15 k-points, spin-polarised): 9.7 to 12 min each on 16 vCPUs (AMD EPYC).", "PBEsol+U single point, 7 runs (18 atoms, 18 k-points, spin-polarised): 7 to 16 s each on 4 vCPUs (AMD EPYC), summing to 75 s.", "PBEsol+U search for the lowest filling of the orbitals (18 atoms, 18 k-points, spin-polarised, light settings): 36 s on 4 vCPUs (AMD EPYC).", "Together these used 6.0 vCPU-hours."]}}